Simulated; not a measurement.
{"formula": "SrSc4Pd5", "space_group": "P4/mmm", "property": "optical response and colour of a metal", "method": {"name": "r²SCAN", "program": "dft", "known_error": "In our tests on 21 metals, its reflectance near 633 nm missed the measured one by 4 percentage points in the median, but by 19 to 28 in copper, TiN and AuAl₂, and in an earlier test by 38 in VN."}, "notes": ["The spectrum is that of independent particles, without local fields or spin–orbit coupling. The free electrons' damping isn't calculated, but taken as 0.1 eV. The transitions between bands are smeared by 0.1 eV, and their lifetimes, which would smooth peaks and dips, are left out.", "A reflectance is a flat surface's at normal incidence, and the colour is that of its mirror reflection in daylight. They and ε are means over polarisations. The film is free-standing and has that mean ε, and the sunlight is AM1.5G. The sphere is far smaller than the wavelength, and a value for a range is a mean over photon energy. The dip is the lowest clear local minimum from 390 to 750 nm, and its place is only rough.", "The lowest plasmon is taken as the first energy at which ε₁ rises through zero with an ε₂ under 2, or under 5 if that zero is sharp. The strongest peak of energy loss can lie far higher. Over 8 eV ε₁ often grazes zero, so the plasmon can be many eV wide, and another zero could have counted. Its energy hasn't been tested against measurement."], "structure": {"cell": {"a": 3.349, "c": 17.116}, "sites": [["Sr", "1a", 0, 0, 0], ["Sc", "2g", 0, 0, 0.2156], ["Sc", "2g", 0, 0, 0.4059], ["Pd", "1d", 0.5, 0.5, 0.5], ["Pd", "2h", 0.5, 0.5, 0.1345], ["Pd", "2h", 0.5, 0.5, 0.3155]], "relaxed_in": "r²SCAN", "starting_structure": "a calculated one from the Alexandria database"}, "values": {"unscreened_plasma_energy_of_free_electrons_eV": 4.88, "least_unscreened_plasma_energy_over_polarisations_eV": 2.72, "polarisation_of_plasmon_and_onset": "across c", "lowest_plasmon_eV": 10.53, "interband_onset_eV": null, "reflectance_percent": {"450 nm": 31, "550 nm": 44, "633 nm": 56, "650 nm": 60}, "permittivity_at_633_nm": {"ε1": -4.8, "ε2": 6.6}, "dip_in_reflectance": {"wavelength_nm": 390, "reflectance_percent": 25}, "interband_ε2": {"0.5 eV": 45, "0.75 eV": 49, "1 eV": 30, "1.25 eV": 22, "1.5 eV": 11, "2 eV": 6.4, "3 eV": 5.2, "5 eV": 12}, "plasmonic_quality_−ε1/ε2_at_633_nm": 0.73, "colour_CIELAB": {"L*": 73, "a*": 4, "b*": 17, "C*": 17}, "sunlight_absorbed_by_an_opaque_piece_percent": 38, "daylight_through_a_10_nm_film_percent": 52, "width_of_hyperbolic_range_eV": 0.0, "absorption_of_a_small_sphere_in_water_um2_per_um3": {"400 to 700 nm": 32, "700 to 1350 nm": 5.3}, "mean_interband_ε2_from_800_to_2500_nm": 32}, "ground_state": {"method": "r²SCAN", "program": "dft", "energy_above_hull_meV_per_atom": 10, "magnetic_order": "none"}, "notes_on_the_results": {"notes": ["The free electrons' plasma energy is 4.88 eV (5.7 across c and 2.7 along c). The plasmon is given for light polarised across c, where the crystal conducts best. That polarisation's ε₁ first rises through zero at 2.66 eV, but with an ε₂ of 5.1 that is too damped to count as a plasmon. The lowest zero that is sharp, or has little loss, is the plasmon at 10.53 eV.", "Up to 8 eV, the mean ε₂ of the transitions between bands has a local peak of 12 at 4.9 eV. For light polarised across c, the ε₂ of the transitions between bands is already over 1 at 0.3 eV, the lowest energy that is looked at, so no onset is given. A clear window, in which it stays under 1 just above the plasmon, is looked for only where the plasmon lies under 5 eV.", "At 633 nm, depending on the polarisation, it reflects 58% across c and 51% along c, a contrast of 7 points.", "Between 0.5 and 5 eV, a small sphere of it in water absorbs with its most prominent peak at 2.54 eV, where its cross-section for each volume is 37 μm² per μm³ and ε is −0.95 + 5.5i for the polarisation that absorbs most. The sphere's plasmon needs ε₁ near −3.5 and a small ε₂.", "From 0.41 eV to 0.70 eV, ε₁ is negative for one polarisation and positive for another, and that is the widest of several such stretches. But to count as hyperbolic it has to be larger in size than ε₂ in both, and no such range is 0.05 eV wide. Within that stretch it comes nearest at 0.56 eV, where ε is −102 + 48i across c and 40 + 84i along c."]}, "run_times": {"this_property": ["r²SCAN single point with independent-particle optics (10 atoms, 324 k-points, 162-point k-mesh for the optics, 182 bands, k·p interpolation between the k-points): 1.7 min on 4 vCPUs (AMD EPYC)."]}}